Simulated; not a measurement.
{"formula": "Cd3In2Cl8", "space_group": "C2/m", "property": "refractive index and optical absorption", "method": {"name": "r²SCAN+rVV10 by independent particles, moved to HSE06's gap, without excitons, local fields, phonons or spin–orbit coupling", "program": "dft", "known_error": "In our tests on 54 crystals with direct gaps over 1.2 eV, it missed the refractive index measured below the gap by 3% on average, while Abbe numbers were about a quarter too high, and absorption near the edge was often only half the measured."}, "notes": ["The onsets share the error of HSE06's gap. In our tests on 31 oxides and halides of Zn, Cd, Ga, In, Ge, Sn or Sb, HSE06's gap was nearly always narrower than the measured one, by 0.55 eV on average.", "Coordinates of k are in the reciprocal axes of the conventional cell.", "The remaining notes are on the crystal's structure and ground state.", "The gap of a halide in r²SCAN+rVV10 is typically 25 to 35% too narrow, by our tests."], "structure": {"cell": {"a": 15.332, "b": 7.699, "c": 6.709, "beta": 107.53}, "sites": [["Cd", "2a", 0, 0, 0], ["Cd", "4h", 0, 0.2578, 0.5], ["In", "4i", 0.2735, 0, 0.8383], ["Cl", "4i", 0.0995, 0, 0.4016], ["Cl", "4i", 0.3907, 0, 0.5536], ["Cl", "8j", 0.0981, 0.2384, 0.8935]], "relaxed_in": "r²SCAN+rVV10", "starting_structure": "a calculated one from the Alexandria database"}, "values": {"refractive_index_at_long_wavelengths": 1.91, "electronic_permittivity": 3.66, "refractive_index_at_589_nm": 1.98, "refractive_index_at_589_nm_by_polarisation": {"along b": 1.96, "at 17° from c": 1.97, "at 34° from a": 2.01}, "birefringence_at_long_wavelengths": 0.044, "birefringence_at_589_nm": 0.053, "abbe_number": 18, "onset_of_direct_absorption_at_1_per_μm_eV": 3.81, "onset_above_band_gap_eV": 0.11, "onset_of_direct_absorption_at_10_per_μm_eV": 4.18, "direct_absorption_at_589_nm_per_μm": 0, "efficiency_of_an_ideal_solar_cell_0.5_μm_thick_by_direct_absorption_percent": 0.2}, "ground_state": {"method": "r²SCAN+rVV10", "program": "dft", "energy_above_hull_meV_per_atom": 39, "magnetic_order": "none"}, "notes_on_the_results": {"notes": ["Every transition is moved up by 0.55 eV, which makes the least direct gap 3.80 eV, as in HSE06. The band gap in HSE06 is 3.70 eV, and without phonons nothing is absorbed between the two.", "The transition across r²SCAN+rVV10's least direct gap, at the zone-boundary point k = (1, 0, 0), is allowed: its Kane energy 2|p|²/m is 2.93 eV, as a mean over polarisations.", "Some polarisation reaches 1 per μm at 3.80 eV, and at 4.10 eV all of them do, a spread of 0.30 eV. The first polarisation lies nearly perpendicular to the bc plane and the last along b, 90° apart.", "Up to 11 eV, the mean ε₂, smoothed by 0.1 eV, has peaks of 3.4 at 4.4 eV, 4.5 at 6.0 eV, 4.5 at 6.5 eV and 4.0 at 7.5 eV."]}, "run_times": {"this_property": ["HSE06 single point with band energies (13 atoms, 16 k-points, bands at 6 k-points): 20 s on 16 vCPUs (Intel Xeon).", "r²SCAN+rVV10 single point with independent-particle optics (13 atoms, 48 k-points, 138 bands, k·p interpolation between the k-points): 2.0 min on 4 vCPUs (Intel Xeon).", "r²SCAN+rVV10 single point with independent-particle optics (13 atoms, 48 k-points, 1 k-point for the optics, 29 empty bands): 59 s on 4 vCPUs (Intel Xeon).", "Together these used 17 vCPU-minutes."]}}